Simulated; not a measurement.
{"formula": "MgGa6Sn2", "space_group": "C2/m", "property": "electric field gradients and quadrupole couplings", "method": {"name": "r²SCAN", "program": "dft", "known_error": "In our tests on 74 crystals, 83 quadrupole couplings of various elements lay typically 10% from the measured ones, and within 25% four times in five, though small ones can be far off."}, "notes": ["The gradients are for atoms at rest. Vzz is the tensor's principal value of largest size. A coupling is the size of eQVzz/h, for the isotope's tabulated quadrupole moment Q (Stone, IAEA, INDC(NDS)-0833, 2021). A site's number counts its element's sites in the structure's order.", "Spin–orbit coupling is left out, which can move the gradients at and beside Sn. In our tests it moved some heavy elements' by next to nothing, and Bi's in Bi₂Se₃ by over half.", "The remaining notes are on the crystal's structure and ground state.", "r²SCAN puts grey tin, the reference for Sn, about 0.1 eV per atom too far below white tin, the metal (against the real difference in Mehl et al., arXiv:2010.07168). So a metal's formation energy can be about 0.1 eV too high for each Sn atom, as our fit to measured intermetallics also finds, with a wide scatter. That changes its energy above the hull only where elemental Sn is a competing phase."], "caution": "Some of these results are doubtful; see the notes after them.", "structure": {"cell": {"a": 11.883, "b": 3.955, "c": 8.862, "beta": 118.09}, "sites": [["Mg", "2a", 0, 0, 0], ["Ga", "4i", 0.0365, 0, 0.7008], ["Ga", "4i", 0.334, 0, 0.0535], ["Ga", "4i", 0.3654, 0, 0.4098], ["Sn", "4i", 0.3378, 0, 0.7143]], "relaxed_in": "r²SCAN", "starting_structure": "a calculated one from the Alexandria database"}, "values": {"sites": {"Mg": {"Vzz_1e21_V_per_m2": 0.59, "asymmetry": 0.91, "isotope": "25Mg", "quadrupole_coupling_size_MHz": 2.84, "highest_NQR_line_MHz": 0.761}, "Ga1": {"Vzz_1e21_V_per_m2": 4.59, "asymmetry": 0.1, "Vzz_axis": "at 82° to its shortest bond (to Ga)", "isotope": "69Ga", "quadrupole_coupling_size_MHz": 19.0, "highest_NQR_line_MHz": 9.51}, "Ga2": {"Vzz_1e21_V_per_m2": -4.28, "asymmetry": 0.37, "Vzz_axis": "along b", "isotope": "69Ga", "quadrupole_coupling_size_MHz": 17.7, "highest_NQR_line_MHz": 9.05}, "Ga3": {"Vzz_1e21_V_per_m2": 2.08, "asymmetry": 0.96, "Vzz_axis": "at 85° to its shortest bond (to Ga)", "isotope": "69Ga", "quadrupole_coupling_size_MHz": 8.62, "highest_NQR_line_MHz": 4.92}, "Sn": {"Vzz_1e21_V_per_m2": -5.36, "asymmetry": 0.69}}}, "ground_state": {"method": "r²SCAN", "program": "dft", "energy_above_hull_meV_per_atom": 139, "magnetic_order": "none"}, "notes_on_the_results": {"notes": ["By Löwdin's projections, Ga1's p orbital along the axis of Vzz holds 0.55 electrons, and the two across it 0.68 each on average; Ga2's p orbital along the axis of Vzz holds 0.76 electrons, and the two across it 0.67 each on average; Ga3's p orbital along the axis of Vzz holds 0.62 electrons, and the two across it 0.66 each on average. These counts move charge from anions to cations, so they compare only between sites with like neighbours, and to about 0.03 electron. In our tests an imbalance of under 0.2 electron followed the gradient poorly.", "At Mg and Sn, a coarser mesh of k-points may change the gradient by up to a quarter, or by 0.04 × 10²¹ V/m² where it is small.", "Where the asymmetry is near 1, Vzz's sign and axis say little.", "The remaining notes are on the crystal's structure and ground state.", "Started from a learned potential's guess instead, DFT relaxes the crystal into another form, with space group C2/m and 20.76 Å³ per atom, which is 5 meV per atom lower."]}, "run_times": {"this_property": ["r²SCAN single point with electric field gradients, 2 runs (9 atoms): 35 s (1,080 k-points) and 76 s (2,304 k-points) on 16 vCPUs (Intel Xeon).", "r²SCAN single point (9 atoms, 525 k-points): 25 s on 16 vCPUs (Intel Xeon).", "Together these used 36 vCPU-minutes."]}}